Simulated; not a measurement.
{"formula": "MnNi2Rh", "space_group": "P4/mmm", "property": "plasma frequency and Fermi velocity", "method": {"name": "r²SCAN", "program": "The DFT code and BoltzTraP2 26.3.1", "known_error": "In our tests on 28 metals, its plasma frequencies missed the measured ones by 13% in the median and were mostly too high, most of all in the magnets Fe and FeSn, at 1.7 and 2.6 times the measured."}, "notes": ["BoltzTraP2 interpolated the bands from 2366 irreducible k-points. The sums over the Fermi surface are at 300 K, without spin–orbit coupling. The plasma frequency is Drude's, unscreened. All electrons are taken to have one mean free path λ, which isn't calculated. Correlations that make electrons heavier are left out.", "These are the figures of the magnetic order that is given, and can change much with that order.", "The remaining notes are on the crystal's structure and ground state.", "r²SCAN can give a metal moments that are too large, or that the real one lacks, and can choose the wrong order."], "caution": "The crystal's structure or ground state is in some doubt; see the notes after the results.", "values": {"plasma_frequency_eV": 5.57, "rms_fermi_velocity_1e5_m_per_s": 3.72, "resistivity_times_mean_free_path_1e-16_ohm_m2": 7.03, "lowest_plasma_frequency_eV": 5.47, "highest_plasma_frequency_eV": 5.62, "resistivity_times_mean_free_path_along_best_axis_1e-16_ohm_m2": 6.88, "resistivity_times_mean_free_path_along_worst_axis_1e-16_ohm_m2": 7.34, "spin_polarisation_of_current_percent": 26}, "structure": {"cell": {"a": 3.629, "c": 3.682}, "sites": [["Mn", "1a", 0, 0, 0], ["Ni", "2e", 0, 0.5, 0.5], ["Rh", "1c", 0.5, 0.5, 0]], "relaxed_in": "r²SCAN", "starting_structure": "a calculated one from the Alexandria database"}, "ground_state": {"method": "r²SCAN", "program": "dft", "energy_above_hull_meV_per_atom": 42, "magnetic_order": "ferromagnetic", "kind_of_order_is_decided_in_this_method": false}, "notes_on_the_results": {"notes": ["The plasma frequency is 5.62 eV in the ab plane and 5.47 along c, with a root mean square of 5.57.", "The resistivity times λ is 6.88 × 10⁻¹⁶ Ω m² in the ab plane and 7.34 along c, with a harmonic mean of 7.03.", "The mean plasma frequency is 4.43 eV for the majority spin and 3.38 eV for the minority spin, which add in squares. In these sums the two spins have 0.52 and 0.51 states per eV and atom, with root-mean-square velocities of 4.17 and 3.21 × 10⁵ m/s. With one relaxation time, the current's spin polarisation is 26%, in favour of the majority spin.", "The remaining notes are on the crystal's structure and ground state.", "The magnetic order is undecided, since the lowest states are too close to rank with confidence."]}, "run_times": {"this_property": ["r²SCAN single point with band energies, 10 runs (4 atoms, 4,704 k-points, spin-polarised): from 7 s (bands at 450 k-points) to 17 s (bands at 789 k-points) on 16 vCPUs, summing to 2.3 min.", "BoltzTraP2, band interpolation and Boltzmann transport, 4 runs (4 atoms): from 20 s (17 bands, 150 irreducible k-points) to 54 s (17 bands, 2,366 irreducible k-points) on 4 vCPUs (Intel Xeon), summing to 2.0 min.", "Together these used 45 vCPU-minutes."]}}